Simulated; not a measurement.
{"formula": "Cs4KLiGa2F12", "space_group": "R-3m", "property": "dielectric response", "method": {"name": "r²SCAN perturbation theory, at 0 K", "program": "dft", "known_error": "In our tests against measurements, in r²SCAN, electronic permittivities of main-group and closed-shell compounds were typically 4% too high (65 crystals), and static ones under 20 were 4% off (85, mostly measured at room temperature)."}, "notes": ["The indices and the reflectance, at normal incidence, hold well below the gap and above the vibrations, and the polarisability is by Clausius and Mossotti's relation. A single permittivity is a mean over directions, and the single index and the reflectance follow from the mean electronic permittivity. The principal indices are listed lowest first, and the birefringence is their spread.", "Tensors have x along a and y in the plane of a and b, and a Born tensor is that of the atom at its site's listed position, with a row for each direction of the field. An element's sites are numbered in the structure's order.", "The listed frequencies are harmonic, at Γ and transverse, with each degenerate set given once. Stability away from Γ wasn't calculated.", "The remaining notes are on the crystal's structure and ground state.", "The gap of a halide in r²SCAN is typically 25 to 35% too narrow, by our tests."], "structure": {"cell": {"a": 6.311, "c": 30.552}, "sites": [["Cs", "6c", 0, 0, 0.1331], ["Cs", "6c", 0, 0, 0.2862], ["K", "3a", 0, 0, 0], ["Li", "3b", 0, 0, 0.5], ["Ga", "6c", 0, 0, 0.416], ["F", "18h", 0.1369, 0.8631, 0.4556], ["F", "18h", 0.143, 0.857, 0.6181]], "relaxed_in": "r²SCAN", "starting_structure": "a calculated one from the Materials Project"}, "values": {"static_permittivity": 7.18, "electronic_permittivity": 2.2, "ionic_permittivity": 4.99, "refractive_index": 1.48, "principal_refractive_indices": [1.478, 1.485, 1.485], "birefringence": 0.007, "reflectance_below_the_gap": 0.038, "electronic_polarisability_Å3_per_formula_unit": 23.9, "static_permittivity_tensor": [[6.89, 0, 0], [0, 6.89, 0], [0, 0, 7.78]], "electronic_permittivity_tensor": [[2.2, 0, 0], [0, 2.2, 0], [0, 0, 2.18]], "born_charges_e": [{"site": "Cs1", "mean": 1.34, "tensor": [[1.4, 0, 0], [0, 1.4, 0], [0, 0, 1.24]]}, {"site": "Cs2", "mean": 1.33, "tensor": [[1.34, 0, 0], [0, 1.34, 0], [0, 0, 1.3]]}, {"site": "K", "mean": 1.26}, {"site": "Li", "mean": 1.04, "tensor": [[0.94, 0, 0], [0, 0.94, 0], [0, 0, 1.23]]}, {"site": "Ga", "mean": 2.9, "tensor": [[2.89, 0, 0], [0, 2.89, 0], [0, 0, 2.91]]}, {"site": "F1", "mean": -1.12, "tensor": [[-1.18, 0.12, -0.18], [0.12, -1.04, 0.1], [-0.15, 0.08, -1.13]]}, {"site": "F2", "mean": -1.12, "tensor": [[-1.2, 0.11, -0.19], [0.11, -1.07, 0.11], [-0.2, 0.12, -1.1]]}], "infrared_active_frequencies_cm-1": [54, 63, 68, 87, 96, 162, 169, 195, 229, 255, 271, 300, 311, 383, 467, 481, 504, 566], "permittivity_that_each_adds": [0.36, 0.39, 0.83, 1.17, 0.49, 0.48, 0.21, 0.01, 0.04, 0.18, 0.07, 0.12, 0.19, 0.08, 0.12, 0.24, 0.01, 0.0], "other_optical_frequencies_cm-1": [49, 55, 59, 69, 85, 87, 97, 111, 136, 166, 172, 190, 262, 268, 277, 349, 356, 477, 494, 546], "highest_polar_longitudinal_frequency_cm-1": 567}, "ground_state": {"method": "r²SCAN", "program": "dft", "energy_above_hull_meV_per_atom": 0, "magnetic_order": "none"}, "notes_on_the_results": {"notes": ["Of the 4.99 that the ions add to the mean permittivity, 1.17 comes from the vibration at 87 cm⁻¹ (kinetic energy 46% F, 41% Cs and 11% Ga), 0.83 from that at 68 cm⁻¹ (58% Cs, 23% F and 14% Ga) and 0.49 from that at 96 cm⁻¹ (72% F and 18% Cs). The lowest vibration that adds 0.1 or more is at 54 cm⁻¹ (84% Cs and 12% F), and adds 0.36. The polar vibrations' mean frequency, weighted by what each adds and taken over inverse squares, is 88 cm⁻¹.", "The lowest optical vibration's kinetic energy is 64% Cs, 24% F and 12% Ga, and the highest one's 50% Li and 41% F.", "The structure's symmetry forbids piezoelectricity."]}, "run_times": {"this_property": ["r²SCAN DFPT Γ-point phonons, permittivity and Born charges with their ground state (20 atoms, 32 k-points, further k-points of its own for the field's response): 35 s on 16 vCPUs (AMD EPYC)."]}}